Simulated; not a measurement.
{"molecule": "Zn(NEtMe)2", "what": "The cross section and rate for the ionisation of bis(ethylmethylamido)zinc by electrons, with its polarisability, in the gas", "formula": "C6H16N2Zn", "ligands": {"NEtMe": "ethylmethylamido"}, "about": "Each species is calculated as one molecule in vacuum, in its lowest form found. Molecules are chosen to fill series, and some have never been made.", "series": ["The ions of M(NEtMe)2, in the gas", "The ions of Zn(NEtMe)X, in the gas", "The ions of ZnX2, in the gas", "The ions of ZnH₂₋ₙ(NEtMe)ₙ, in the gas", "The ions of ZnMe₂₋ₙ(NEtMe)ₙ, in the gas", "The ions of ZnEt₂₋ₙ(NEtMe)ₙ, in the gas", "The ions of ZnCl₂₋ₙ(NEtMe)ₙ, in the gas"], "method": {"structure": "The lowest form found of the neutral, a singlet, from starts that the learned potential OrbMol-v2 proposed. It was relaxed in ωB97X-D3(BJ), in PySCF.", "cross_section": "The binary-encounter-Bethe (BEB) model of Kim and Rudd (Phys. Rev. A 50, 3954), a formula with no fitted constant, on the binding and kinetic energies of Hartree–Fock orbitals from PySCF 2.15.1. Those are in def2-TZVP. The level with the largest share (99%) of the orbital that ωB97X-D3(BJ)'s ion lacks is moved to ωB97M-V's vertical ionisation energy, as is any that lies above that, and the others keep Hartree–Fock's energies, which are often too deep. The rates depend strongly on those levels, so they're rougher than the peak. It's the total over all the ions that a collision gives, but leaves out excitation followed by autoionisation. Orbitals of like energies are listed together. Atoms beyond Ne have that basis uncontracted, and SBKJC core potentials, after Huo and Kim (Chem. Phys. Lett. 319, 576). Ionisation from those cores is left out.", "on_G₀W₀'s_levels": "The same sum, on ωB97X-D3(BJ)'s orbitals in that basis, with their binding energies from PySCF's G₀W₀ (density-fitted, by analytic continuation), and with no level moved. Each estimates a band of the photoelectron spectrum, without spin–orbit coupling, though beyond about 20 eV a real band often breaks up into satellites. Levels that DFT puts deeper than 40 eV only keep DFT's energies, and are marked so. A level's make-up is Löwdin's, in the free atoms' orbitals.", "dipole_and_polarisability": "ωB97M-V without its VV10 term, in PySCF, with all electrons in x2c-TZVPPall and diffuse functions. The polarisability is the electronic part alone, from the dipole in small static fields."}, "checks_against_measurements": ["On 13 measured peak cross sections of main-group molecules (etchants, CO2 and halides of Si, Ga, Ge and Sn), BEB on Hartree–Fock's levels is off by a mean of 1.54 Å² (20.6%), and it misses the limits that were set beforehand (20% in values, 50% in their differences, and 85% of those with the right sign). Its mean signed error is -9.8%, and its largest is 3.71 Å². Its differences between related molecules are 38% off, and 10 of the 11 that are clearly not zero have the right sign. On those 13, BEB on G₀W₀'s levels is off by 22.7%, and misses the limits too. On 7 more (alcohols, oxides of nitrogen and C2H2), which are too few to judge, the two are off by 12.5% and 20.6%, or 16.1% and 19.5% with a rough value for SiMe4.", "The rates, and the cross sections away from the peak, aren't checked.", "On 240 measured photoelectron bands up to 20 eV, of 50 small closed-shell molecules with no metal (matched in order), G₀W₀ is off by a mean of 0.24 eV (1.6%) and at most 1.0 eV, which passes the limit of 3% that was set beforehand. On 58 measured first bands of closed shells, many with heavy atoms, G₀W₀ is off by a mean of 0.15 eV (1.3%) and at most 0.5 eV, which passes the limit of 3% that was set beforehand. Radicals' aren't checked.", "On 16 measured polarisabilities (of hydrides, halides, three metallocenes and OsO4), ωB97M-V is off by a mean of 0.31 Å³ (3.6%), which passes the limit of 6% that was set beforehand, as do its trends. It had no case like this one, so this counts as unchecked."], "vertical_ionisation_energy_eV": {"ωB97M-V": 7.5, "PBE0-D3(BJ)": 7.17, "r²SCAN-D4": 6.91, "B2GP-PLYP-D3(BJ)": 7.49}, "Hartree–Fock_orbitals_[binding_eV,kinetic_eV,electrons]": [[8.7, 43.9, 4, "moved to the ionisation energy"], [11.7, 42.4, 2], [12.3, 48.4, 2], [13.2, 28.7, 4], [13.2, 38.2, 4], [14.1, 32.7, 4], [15.2, 27.1, 4], [16.1, 30.3, 2], [16.1, 42.4, 2], [16.5, 36.3, 4], [17.0, 26.0, 4], [20.1, 175.2, 2], [21.3, 239.7, 2], [21.3, 295.3, 6], [21.4, 96.0, 2], [22.4, 109.9, 2], [23.8, 39.4, 2], [24.0, 51.7, 2], [27.3, 37.5, 4], [31.7, 46.7, 4], [105.8, 151.2, 6], [158.1, 79.2, 2], [305.6, 436.0, 12], [422.0, 601.9, 4]], "BEB_cross_section_Å²": {"8 eV": 0.207, "10 eV": 1.07, "12 eV": 1.88, "15 eV": 3.78, "20 eV": 8.55, "30 eV": 15.8, "50 eV": 22.2, "70 eV": 23.7, "100 eV": 23.3, "200 eV": 19.0, "500 eV": 11.5, "1000 eV": 7.09}, "its_peak": {"eV": 78, "Å²": 23.8}, "BEB_rate_coefficient_for_Maxwellian_electrons_m³_per_s": {"kT = 2 eV": {"value": 1.2e-15, "with_the_methods'_highest_and_lowest_ionisation_energies": [1.2e-15, 1.7e-15]}, "kT = 3 eV": {"value": 6.6e-15, "with_the_methods'_highest_and_lowest_ionisation_energies": [6.6e-15, 8.4e-15]}, "kT = 5 eV": {"value": 3.5e-14, "with_the_methods'_highest_and_lowest_ionisation_energies": [3.5e-14, 4e-14]}, "kT = 10 eV": {"value": 1.7e-13, "with_the_methods'_highest_and_lowest_ionisation_energies": [1.7e-13, 1.8e-13]}}, "on_G₀W₀'s_levels": {"G₀W₀_levels_[binding_eV,kinetic_eV,electrons,make-up]": [[7.8, 47.3, 4, "74% N 2p"], [10.9, 44.0, 2, "53% N 2p, 20% C 2p"], [11.5, 61.4, 2, "31% N 2p, 24% Zn 4s"], [12.4, 39.2, 4, "64% C 2p"], [12.5, 29.6, 4, "52% C 2p, 45% H 1s"], [13.2, 38.6, 2, "53% C 2p, 36% H 1s"], [13.3, 33.9, 2, "52% C 2p, 36% H 1s"], [14.2, 30.1, 4, "57% C 2p, 33% H 1s"], [14.7, 78.8, 2, "46% C 2p, 20% H 1s"], [15.0, 39.2, 2, "53% C 2p, 21% H 1s"], [15.2, 72.7, 4, "50% C 2p"], [15.7, 29.9, 4, "58% C 2p, 25% H 1s"], [16.6, 214.3, 4, "68% Zn 3d"], [16.6, 301.7, 4, "99% Zn 3d"], [16.7, 245.4, 2, "80% Zn 3d"], [19.2, 38.2, 2, "29% C 2p, 29% H 1s"], [19.6, 60.0, 2, "24% H 1s, 21% C 2s"], [21.2, 41.3, 4, "38% C 2s, 32% H 1s"], [23.9, 38.1, 4, "52% C 2s, 26% H 1s"], [27.0, 47.2, 4, "42% N 2s, 30% C 2s"], [90.2, 150.5, 6, "100% Zn 3p", "DFT's"], [137.5, 78.8, 2, "99% Zn 3s", "DFT's"], [279.7, 435.5, 12, "99% C 1s", "DFT's"], [391.2, 601.4, 4, "100% N 1s", "DFT's"]], "BEB_cross_section_Å²": {"8 eV": 0.074, "10 eV": 0.827, "12 eV": 1.66, "15 eV": 4.05, "20 eV": 9.41, "30 eV": 17.3, "50 eV": 24.1, "70 eV": 25.7, "100 eV": 25.3, "200 eV": 20.7, "500 eV": 12.6, "1000 eV": 7.8}, "its_peak": {"eV": 78, "Å²": 25.8}, "BEB_rate_coefficient_for_Maxwellian_electrons_m³_per_s": {"kT = 2 eV": 1e-15, "kT = 3 eV": 6.5e-15, "kT = 5 eV": 3.7e-14, "kT = 10 eV": 1.8e-13}, "agreement": "Its first level, at 7.77 eV, is 4% above ωB97M-V's vertical ionisation energy. Its peak is 8% above that on Hartree–Fock's levels, and its rate at kT = 3 eV is 2% below theirs."}, "in_ωB97M-V": {"dipole_moment_D": 0.27, "mean_polarisability_Å³": 18.1}, "atoms_in_ωB97X-D3(BJ)_Å": "Zn 0.000 0.000 0.000; C -2.315 0.526 1.833; C -1.293 1.648 1.952; N -0.165 1.450 1.070; C 0.816 2.507 1.154; H -1.866 -0.448 2.092; H -2.712 0.461 0.805; H -3.170 0.687 2.509; H -0.953 1.720 3.008; H -1.790 2.617 1.730; H 0.386 3.496 0.891; H 1.241 2.603 2.176; H 1.657 2.323 0.467; C -1.061 -0.249 -2.795; C -0.309 -1.516 -2.410; N 0.203 -1.452 -1.059; C 0.914 -2.647 -0.664; H -0.402 0.635 -2.738; H -1.447 -0.308 -3.824; H -1.922 -0.082 -2.125; H -0.987 -2.389 -2.524; H 0.519 -1.682 -3.133; H 1.287 -2.562 0.370; H 0.267 -3.548 -0.707; H 1.790 -2.849 -1.315", "run_times": ["ωB97X-D3(BJ) relaxations of a neutral species, with its vibrations, and its single points in four functionals and with spin–orbit coupling, and its ions at that structure, its Hartree–Fock orbitals and its dipole in small fields, in PySCF (25 atoms): 1,423 s on 8 vCPUs (Intel Xeon).", "ωB97X-D3(BJ) single points of a neutral and its cation, with the neutral's Hartree–Fock orbitals and G0W0 levels, in PySCF (25 atoms): 488 s on 8 vCPUs (AMD EPYC)."]}